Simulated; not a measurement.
{"formula": "Y3Al5S12", "space_group": "Ia-3d", "property": "orbital make-up of the electronic states", "method": {"name": "r²SCAN, with Löwdin's projections of the states", "program": "our DFT code", "known_error": "In our tests on 61 crystals, our DFT code and VASP agreed within 0.05 eV on a centre and 1 point on a share nine times in ten, but another choice of orbitals often changes a share by 10 to 60% of itself, and typically moves a centre by 0.1 eV, or by 0.3 for an early metal's d and 0.7 for a metal's p."}, "notes": ["Our DFT code projects the states on free atoms' orbitals, made orthogonal by Löwdin's method, and our own script averages over energy, so counts and shares are approximate.", "A shell's centre is the mean energy of the middle 80% of its filled states, over all its element's atoms, and its marks are the means around their 10% and 90% points. Its count includes its share of the bonds, so a formally empty shell has one too.", "Energies are from the valence-band top, and states are counted down to −17 eV. A shell may have gaps between its marks, so its centre is a mean and needn't be a level. Weight in a distant band can pull a mark far out, and the centre too.", "The shares of the highest filled and the lowest empty state are means over any states that are degenerate with them. Those within 0.3 eV can differ, since a flatter band nearby can outweigh that state.", "The rest of the states lies in shells that aren't named, such as most elements' outer s, or in no orbital, as between the atoms. Most metals' empty p shells aren't projected on, so their neighbours' counts and shares take in part of that weight.", "The d shell of Y is wide enough to take in part of the neighbours' states, so its weight in the filled states can be too high.", "The remaining notes are on the crystal's structure and ground state.", "The gap in r²SCAN is typically 20 to 30% too narrow, by our tests."], "values": {"filled_shells": {"Y 4d": {"electrons_per_atom": 1.6, "centre_eV": null, "lower_mark_eV": null, "upper_mark_eV": -0.5}, "Al 3p": {"electrons_per_atom": 1.6, "centre_eV": null, "lower_mark_eV": null, "upper_mark_eV": -1.5}, "S 3p": {"electrons_per_atom": 4.8, "centre_eV": -2.06, "lower_mark_eV": -4.5, "upper_mark_eV": -0.4}}, "shares_within_0.3_eV_of_the_valence_band_top_percent": {"S 3p": 91, "Y 4d": 5, "Al 3p": 2, "the rest": 3}, "shares_within_0.3_eV_of_the_conduction_band_bottom_percent": {"Y 4d": 60, "S 3p": 6, "Al 3p": 5, "the rest": 29}, "shares_of_the_highest_filled_state_percent": {"S 3p": 96, "Y 4d": 1, "Al 3p": 1, "the rest": 2}, "shares_of_the_lowest_empty_state_percent": {"Y 4d": 69, "S 3p": 2, "the rest": 30}}, "structure": {"cell": {"a": 14.869}, "sites": [["Y", "24c", 0.125, 0, 0.25], ["Al", "16a", 0, 0, 0], ["Al", "24d", 0.375, 0, 0.25], ["S", "96h", 0.0284, 0.0572, 0.6492]], "relaxed_in": "r²SCAN", "starting_structure": "a calculated one from the Alexandria database"}, "ground_state": {"method": "r²SCAN", "program": "our DFT code", "energy_above_hull_meV_per_atom": 0, "magnetic_order": "none"}, "notes_on_the_results": {"notes": ["Part of Y 4d lies far down, among the s bands, which pull its lower mark down to −11.5 eV, and can pull its centre too, which comes out at −3.02 eV, so neither is given as a value.", "Part of Al 3p lies far down, among the s bands, which pull its lower mark down to −12.4 eV, and can pull its centre too, which comes out at −6.30 eV, so neither is given as a value."]}, "run_times": {"this_property": ["Our DFT code, r²SCAN single point with density of states (80 atoms, 3×3×3 k-mesh, 6×6×6 k-mesh for the density of states): 2.9 min on 16 vCPUs (AMD EPYC)."]}}